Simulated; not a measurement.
{"formula": "Bi2WO6", "space_group": "Pca2_1", "property": "Raman spectrum", "method": {"name": "harmonic modes at Γ, from force constants, Born charges and Raman tensors by perturbation theory in r²SCAN, with Placzek's formula for a powder's areas at 532 nm and 300 K, off resonance", "program": "The DFT code, with our own scripts for the modes, their symmetries and their areas", "known_error": "In our tests on 40 insulators, half of 110 measured Raman lines were met within 1.4%, and nine in ten within 7%; the line of largest area was the one that is measured strongest in 8 of 10 crystals (whose spectra we took from memory), and no efficiency was set against a measured one."}, "notes": ["Strongest means of largest area. Widths aren't calculated, and a narrow line may stand taller.", "Only a few kinds of bond are examined in naming a mode's motion, so it may also stretch others.", "Polar modes are given at their transverse frequencies, with only the Raman area that is scattered within about 15 cm⁻¹ of those. Their longitudinal and oblique waves scatter at other frequencies, and are left out of the lines, the total and the shares.", "The vibrations are calculated without spin–orbit coupling, which can shift them with such heavy atoms."], "caution": "Some of these results are doubtful; see the notes after them.", "values": {"lines_allowed_by_symmetry": 105, "strongest_line_cm-1": 801, "strongest_line_percent_of_area": 13, "strongest_line_efficiency_1e-9_per_cm_per_sr": 510, "total_efficiency_1e-9_per_cm_per_sr": 3900, "lines": [{"frequency_cm-1": 36, "symmetry": "A1", "area_percent_of_strongest": null, "kinetic_energy_and_motion": "Bi 88%"}, {"frequency_cm-1": 36, "symmetry": "B1", "area_percent_of_strongest": null, "kinetic_energy_and_motion": "Bi 96%"}, {"frequency_cm-1": 45, "symmetry": "B2", "area_percent_of_strongest": null, "kinetic_energy_and_motion": "W 49%, Bi 26%, O 25%"}, {"frequency_cm-1": 53, "symmetry": "A2", "area_percent_of_strongest": "<1", "kinetic_energy_and_motion": "W 52%, Bi 29%, O 19%"}, {"frequency_cm-1": 56, "symmetry": "B1", "area_percent_of_strongest": 12, "kinetic_energy_and_motion": "Bi 44%, W 43%"}, {"frequency_cm-1": 58, "symmetry": "A2", "area_percent_of_strongest": "<1", "kinetic_energy_and_motion": "Bi 66%, W 24%"}, {"frequency_cm-1": 62, "symmetry": "B2", "area_percent_of_strongest": 4, "kinetic_energy_and_motion": "Bi 83%"}, {"frequency_cm-1": 63, "symmetry": "A1", "area_percent_of_strongest": 5, "kinetic_energy_and_motion": "W 42%, Bi 40%, O 18%"}, {"frequency_cm-1": 64, "symmetry": "A1", "area_percent_of_strongest": 12, "kinetic_energy_and_motion": "O 72%, Bi 22%"}, {"frequency_cm-1": 67, "symmetry": "B2", "area_percent_of_strongest": "<1", "kinetic_energy_and_motion": "Bi 71%, O 27%"}, {"frequency_cm-1": 69, "symmetry": "A2", "area_percent_of_strongest": 5, "kinetic_energy_and_motion": "Bi 99%"}, {"frequency_cm-1": 70, "symmetry": "A1", "area_percent_of_strongest": "<1", "kinetic_energy_and_motion": "W 39%, Bi 37%, O 24%"}, {"frequency_cm-1": 74, "symmetry": "B2", "area_percent_of_strongest": "<1", "kinetic_energy_and_motion": "O 60%, Bi 33%"}, {"frequency_cm-1": 80, "symmetry": "A2", "area_percent_of_strongest": "<1", "kinetic_energy_and_motion": "Bi 97%"}, {"frequency_cm-1": 81, "symmetry": "B1", "area_percent_of_strongest": 2, "kinetic_energy_and_motion": "Bi 78%, O 16%"}, {"frequency_cm-1": 86, "symmetry": "A2", "area_percent_of_strongest": 5, "kinetic_energy_and_motion": "Bi 99%"}, {"frequency_cm-1": 86, "symmetry": "B2", "area_percent_of_strongest": "<1", "kinetic_energy_and_motion": "Bi 55%, W 27%, O 17%"}, {"frequency_cm-1": 89, "symmetry": "B1", "area_percent_of_strongest": "<1", "kinetic_energy_and_motion": "Bi 96%"}, {"frequency_cm-1": 90, "symmetry": "B2", "area_percent_of_strongest": 12, "kinetic_energy_and_motion": "Bi 49%, W 31%, O 20%"}, {"frequency_cm-1": 94, "symmetry": "A1", "area_percent_of_strongest": 14, "kinetic_energy_and_motion": "Bi 82%"}, {"frequency_cm-1": 97, "symmetry": "A1", "area_percent_of_strongest": 1, "kinetic_energy_and_motion": "Bi 68%, W 17%"}, {"frequency_cm-1": 104, "symmetry": "A2", "area_percent_of_strongest": "<1", "kinetic_energy_and_motion": "Bi 91%"}, {"frequency_cm-1": 105, "symmetry": "A2", "area_percent_of_strongest": "<1", "kinetic_energy_and_motion": "Bi 97%"}, {"frequency_cm-1": 131, "symmetry": "A1", "area_percent_of_strongest": 33, "kinetic_energy_and_motion": "O 95%"}, {"frequency_cm-1": 133, "symmetry": "B2", "area_percent_of_strongest": "<1", "kinetic_energy_and_motion": "O 77%, Bi 21%"}, {"frequency_cm-1": 134, "symmetry": "B1", "area_percent_of_strongest": 5, "kinetic_energy_and_motion": "O 85%"}, {"frequency_cm-1": 140, "symmetry": "A1", "area_percent_of_strongest": 9, "kinetic_energy_and_motion": "Bi 66%, O 33%"}, {"frequency_cm-1": 143, "symmetry": "A2", "area_percent_of_strongest": "<1", "kinetic_energy_and_motion": "O 79%"}, {"frequency_cm-1": 148, "symmetry": "A1", "area_percent_of_strongest": "<1", "kinetic_energy_and_motion": "Bi 52%, O 35%"}, {"frequency_cm-1": 150, "symmetry": "B2", "area_percent_of_strongest": 10, "kinetic_energy_and_motion": "Bi 89%"}, {"frequency_cm-1": 155, "symmetry": "B1", "area_percent_of_strongest": "<1", "kinetic_energy_and_motion": "Bi 80%, W 16%"}, {"frequency_cm-1": 159, "symmetry": "B2", "area_percent_of_strongest": "<1", "kinetic_energy_and_motion": "Bi 82%, O 15%"}, {"frequency_cm-1": 160, "symmetry": "B1", "area_percent_of_strongest": "<1", "kinetic_energy_and_motion": "Bi 97%"}, {"frequency_cm-1": 173, "symmetry": "A2", "area_percent_of_strongest": "<1", "kinetic_energy_and_motion": "W 66%, O 33%"}, {"frequency_cm-1": 177, "symmetry": "B1", "area_percent_of_strongest": "<1", "kinetic_energy_and_motion": "W 61%, O 23%, Bi 16%"}, {"frequency_cm-1": 182, "symmetry": "B2", "area_percent_of_strongest": 3, "kinetic_energy_and_motion": "W 66%, O 30%"}, {"frequency_cm-1": 183, "symmetry": "A1", "area_percent_of_strongest": 1, "kinetic_energy_and_motion": "W 69%, O 31%"}, {"frequency_cm-1": 193, "symmetry": "A2", "area_percent_of_strongest": "<1", "kinetic_energy_and_motion": "W 78%, O 22%"}, {"frequency_cm-1": 194, "symmetry": "B1", "area_percent_of_strongest": "<1", "kinetic_energy_and_motion": "W 76%, O 22%"}, {"frequency_cm-1": 211, "symmetry": "A1", "area_percent_of_strongest": 17, "kinetic_energy_and_motion": "O 66%, Bi 33%"}, {"frequency_cm-1": 212, "symmetry": "A1", "area_percent_of_strongest": 34, "kinetic_energy_and_motion": "O 64%, Bi 35%"}, {"frequency_cm-1": 232, "symmetry": "B1", "area_percent_of_strongest": 15, "kinetic_energy_and_motion": "O 89%"}, {"frequency_cm-1": 234, "symmetry": "B1", "area_percent_of_strongest": 6, "kinetic_energy_and_motion": "O 92%"}, {"frequency_cm-1": 246, "symmetry": "A2", "area_percent_of_strongest": "<1", "kinetic_energy_and_motion": "O 87%"}, {"frequency_cm-1": 249, "symmetry": "B2", "area_percent_of_strongest": 2, "kinetic_energy_and_motion": "O 91%"}, {"frequency_cm-1": 255, "symmetry": "B1", "area_percent_of_strongest": 16, "kinetic_energy_and_motion": "O 92%"}, {"frequency_cm-1": 258, "symmetry": "A1", "area_percent_of_strongest": 6, "kinetic_energy_and_motion": "O 92%"}, {"frequency_cm-1": 261, "symmetry": "B2", "area_percent_of_strongest": "<1", "kinetic_energy_and_motion": "O 93%"}, {"frequency_cm-1": 270, "symmetry": "A1", "area_percent_of_strongest": 35, "kinetic_energy_and_motion": "O 91%"}, {"frequency_cm-1": 287, "symmetry": "B2", "area_percent_of_strongest": 5, "kinetic_energy_and_motion": "O 91%"}, {"frequency_cm-1": 288, "symmetry": "A1", "area_percent_of_strongest": 12, "kinetic_energy_and_motion": "O 93%"}, {"frequency_cm-1": 288, "symmetry": "B1", "area_percent_of_strongest": 10, "kinetic_energy_and_motion": "O 92%"}, {"frequency_cm-1": 289, "symmetry": "A2", "area_percent_of_strongest": 22, "kinetic_energy_and_motion": "O 91%"}, {"frequency_cm-1": 293, "symmetry": "A2", "area_percent_of_strongest": "<1", "kinetic_energy_and_motion": "O 93%"}, {"frequency_cm-1": 297, "symmetry": "B2", "area_percent_of_strongest": 2, "kinetic_energy_and_motion": "O 99%"}, {"frequency_cm-1": 302, "symmetry": "B2", "area_percent_of_strongest": 10, "kinetic_energy_and_motion": "O 94%"}, {"frequency_cm-1": 303, "symmetry": "A1", "area_percent_of_strongest": 30, "kinetic_energy_and_motion": "O 88%"}, {"frequency_cm-1": 304, "symmetry": "A2", "area_percent_of_strongest": 19, "kinetic_energy_and_motion": "O 89%"}, {"frequency_cm-1": 305, "symmetry": "B1", "area_percent_of_strongest": 13, "kinetic_energy_and_motion": "O 92%"}, {"frequency_cm-1": 307, "symmetry": "B1", "area_percent_of_strongest": 11, "kinetic_energy_and_motion": "O 85%"}, {"frequency_cm-1": 312, "symmetry": "A2", "area_percent_of_strongest": 2, "kinetic_energy_and_motion": "O 95%"}, {"frequency_cm-1": 315, "symmetry": "B2", "area_percent_of_strongest": 7, "kinetic_energy_and_motion": "O 87%"}, {"frequency_cm-1": 323, "symmetry": "A2", "area_percent_of_strongest": "<1", "kinetic_energy_and_motion": "O 98%"}, {"frequency_cm-1": 331, "symmetry": "B1", "area_percent_of_strongest": 6, "kinetic_energy_and_motion": "O 99%"}, {"frequency_cm-1": 340, "symmetry": "A2", "area_percent_of_strongest": 14, "kinetic_energy_and_motion": "O 97%"}, {"frequency_cm-1": 345, "symmetry": "A1", "area_percent_of_strongest": 27, "kinetic_energy_and_motion": "O 96%"}, {"frequency_cm-1": 354, "symmetry": "B2", "area_percent_of_strongest": 11, "kinetic_energy_and_motion": "O 79%, W 19%"}, {"frequency_cm-1": 355, "symmetry": "A1", "area_percent_of_strongest": 7, "kinetic_energy_and_motion": "O 98%"}, {"frequency_cm-1": 383, "symmetry": "A1", "area_percent_of_strongest": 8, "kinetic_energy_and_motion": "O 99%"}, {"frequency_cm-1": 390, "symmetry": "A1", "area_percent_of_strongest": 2, "kinetic_energy_and_motion": "O 99%"}, {"frequency_cm-1": 409, "symmetry": "A1", "area_percent_of_strongest": "<1", "kinetic_energy_and_motion": "O 88%"}, {"frequency_cm-1": 412, "symmetry": "B1", "area_percent_of_strongest": "<1", "kinetic_energy_and_motion": "O 99%"}, {"frequency_cm-1": 414, "symmetry": "B2", "area_percent_of_strongest": "<1", "kinetic_energy_and_motion": "O 95%"}, {"frequency_cm-1": 415, "symmetry": "A2", "area_percent_of_strongest": "<1", "kinetic_energy_and_motion": "O 100%"}, {"frequency_cm-1": 418, "symmetry": "B2", "area_percent_of_strongest": "<1", "kinetic_energy_and_motion": "O 99%"}, {"frequency_cm-1": 420, "symmetry": "B1", "area_percent_of_strongest": 2, "kinetic_energy_and_motion": "O 99%"}, {"frequency_cm-1": 421, "symmetry": "A1", "area_percent_of_strongest": 5, "kinetic_energy_and_motion": "O 100%"}, {"frequency_cm-1": 426, "symmetry": "A2", "area_percent_of_strongest": "<1", "kinetic_energy_and_motion": "O 99%"}, {"frequency_cm-1": 436, "symmetry": "B2", "area_percent_of_strongest": "<1", "kinetic_energy_and_motion": "O 98%"}, {"frequency_cm-1": 438, "symmetry": "B1", "area_percent_of_strongest": 1, "kinetic_energy_and_motion": "O 98%"}, {"frequency_cm-1": 446, "symmetry": "B1", "area_percent_of_strongest": "<1", "kinetic_energy_and_motion": "O 99%"}, {"frequency_cm-1": 454, "symmetry": "A2", "area_percent_of_strongest": "<1", "kinetic_energy_and_motion": "O 100%"}, {"frequency_cm-1": 455, "symmetry": "A2", "area_percent_of_strongest": 1, "kinetic_energy_and_motion": "O 100%"}, {"frequency_cm-1": 502, "symmetry": "B2", "area_percent_of_strongest": "<1", "kinetic_energy_and_motion": "O 98%"}, {"frequency_cm-1": 520, "symmetry": "B1", "area_percent_of_strongest": "<1", "kinetic_energy_and_motion": "O 97%"}, {"frequency_cm-1": 532, "symmetry": "B1", "area_percent_of_strongest": "<1", "kinetic_energy_and_motion": "O 98%"}, {"frequency_cm-1": 538, "symmetry": "A2", "area_percent_of_strongest": "<1", "kinetic_energy_and_motion": "O 95%"}, {"frequency_cm-1": 553, "symmetry": "A2", "area_percent_of_strongest": "<1", "kinetic_energy_and_motion": "O 98%"}, {"frequency_cm-1": 592, "symmetry": "B2", "area_percent_of_strongest": "<1", "kinetic_energy_and_motion": "O 95%"}, {"frequency_cm-1": 603, "symmetry": "B1", "area_percent_of_strongest": 4, "kinetic_energy_and_motion": "O 91%; stretches W–O"}, {"frequency_cm-1": 609, "symmetry": "A2", "area_percent_of_strongest": "<1", "kinetic_energy_and_motion": "O 93%; stretches W–O"}, {"frequency_cm-1": 682, "symmetry": "B2", "area_percent_of_strongest": 3, "kinetic_energy_and_motion": "O 91%; stretches W–O"}, {"frequency_cm-1": 686, "symmetry": "B1", "area_percent_of_strongest": 4, "kinetic_energy_and_motion": "O 95%; stretches W–O"}, {"frequency_cm-1": 688, "symmetry": "A2", "area_percent_of_strongest": 4, "kinetic_energy_and_motion": "O 95%; stretches W–O"}, {"frequency_cm-1": 700, "symmetry": "A2", "area_percent_of_strongest": "<1", "kinetic_energy_and_motion": "O 96%; stretches W–O"}, {"frequency_cm-1": 700, "symmetry": "B1", "area_percent_of_strongest": 31, "kinetic_energy_and_motion": "O 96%; stretches W–O"}, {"frequency_cm-1": 728, "symmetry": "A1", "area_percent_of_strongest": 39, "kinetic_energy_and_motion": "O 96%; stretches W–O"}, {"frequency_cm-1": 728, "symmetry": "B2", "area_percent_of_strongest": "<1", "kinetic_energy_and_motion": "O 96%; stretches W–O"}, {"frequency_cm-1": 765, "symmetry": "A1", "area_percent_of_strongest": "<1", "kinetic_energy_and_motion": "O 89%; stretches W–O"}, {"frequency_cm-1": 800, "symmetry": "B2", "area_percent_of_strongest": 36, "kinetic_energy_and_motion": "O 99%; stretches W–O"}, {"frequency_cm-1": 801, "symmetry": "A1", "area_percent_of_strongest": 100, "kinetic_energy_and_motion": "O 99%; stretches W–O"}, {"frequency_cm-1": 819, "symmetry": "B2", "area_percent_of_strongest": 12, "kinetic_energy_and_motion": "O 92%; stretches W–O"}, {"frequency_cm-1": 826, "symmetry": "A1", "area_percent_of_strongest": 35, "kinetic_energy_and_motion": "O 91%; stretches W–O"}, {"frequency_cm-1": 985, "symmetry": "B1", "area_percent_of_strongest": "<1", "kinetic_energy_and_motion": "O 98%; stretches W–O"}, {"frequency_cm-1": 985, "symmetry": "A2", "area_percent_of_strongest": "<1", "kinetic_energy_and_motion": "O 98%; stretches W–O"}], "optical_modes_by_where_symmetry_allows_them": {"Raman": "27A2", "Raman and infrared": "26A1 + 26B1 + 26B2"}, "mean_electronic_permittivity": 5.68}, "structure": {"cell": {"a": 5.48, "b": 16.569, "c": 5.5}, "sites": [["Bi", "4a", 0.0228, 0.0768, 0], ["Bi", "4a", 0.0242, 0.5768, 0.4917], ["W", "4a", -0.0042, 0.7503, 0.0297], ["O", "4a", 0.0701, 0.1422, 0.6092], ["O", "4a", 0.0755, 0.643, 0.0977], ["O", "4a", 0.2149, 0.7694, 0.7952], ["O", "4a", 0.2283, 0.2688, 0.8498], ["O", "4a", 0.2356, 1.0003, 0.2863], ["O", "4a", 0.2352, 0.5005, 0.7766]], "relaxed_in": "r²SCAN", "starting_structure": "a measured one from the Crystallography Open Database"}, "ground_state": {"method": "r²SCAN", "program": "dft", "energy_above_hull_meV_per_atom": 0, "magnetic_order": "none"}, "notes_on_the_results": {"notes": ["Its lines under 50 cm⁻¹ aren't counted among the strongest, in the shares or in the efficiencies. They lie close to the laser's own line, and their areas go nearly as the inverse square of an unsure frequency. As calculated, and in percent of the strongest line above 50 cm⁻¹, those areas are 1 at 36, under 1 at 36 and under 1 at 45 cm⁻¹.", "A spectrum might not resolve the strongest and the line at 799.7 cm⁻¹. As one line, they would have an efficiency of 690 × 10⁻⁹ per cm and steradian, but only vibrations that symmetry makes equal count as one line here.", "In the vibration at 801 cm⁻¹, with the largest move of an atom taken as 0.1 Å, the first-order changes of length include +0.03 to +0.10 Å for W–O (1.79 to 1.87 Å long, and changing most at 1.87) and −0.07 to 0.00 Å for Bi–O (2.18 to 2.57 Å long, and changing most at 2.44).", "For the three strongest lines above 50 cm⁻¹, the sites with at least 15% of the kinetic energy are: O2 (43%), O4 (26%) and O1 (24%) in the A1 line at 801 cm⁻¹; O4 (41%), O3 (23%) and O2 (19%) in the A1 line at 728 cm⁻¹; O4 (33%), O2 (33%) and O1 (31%) in the B2 line at 800 cm⁻¹. An element's sites are numbered in the structure's order.", "With a least direct gap of only 2.57 eV in r²SCAN, the Raman strengths are rough, and in our test a gap of 1.2 eV gave ZnO the wrong strongest line. They grow fast as a gap narrows, so any error in the gap shows in them, and a laser of 2.33 eV that is near the real gap, or above it, gives other strengths, by resonance.", "A separate calculation of its harmonic spectrum, by frozen waves, found no imaginary mode at its own wavevectors.", "The remaining notes are on the crystal's structure and ground state.", "Without spin–orbit coupling, a wide gap in r²SCAN of an oxide of Bi is typically within about 10% of the measured edge of absorption."]}, "run_times": {"this_property": ["r²SCAN DFPT Γ-point phonons, permittivity and Born charges with their ground state (36 atoms, 32 k-points, further k-points of its own for the field's response): 10 s on one H100 GPU.", "r²SCAN DFPT Raman tensors and χ⁽²⁾ with their ground state (36 atoms, 18 k-points, further k-points of its own for the field's response): 7.4 min on 16 vCPUs (AMD EPYC).", "Together these used 2.0 vCPU-hours and 10 s of an H100."]}}